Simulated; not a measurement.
{"formula": "LiIn4Cl5", "space_group": "I4/m", "property": "effective masses", "method": {"name": "r²SCAN+rVV10 without spin–orbit coupling or phonons, as the bare bands' conductivity masses, averaged over each edge's carriers at 300 K", "program": "The DFT code and BoltzTraP2 26.3.1", "known_error": "In our tests against HSE06 with spin–orbit coupling, r²SCAN's mean masses were 8% off for the electrons of 12 semiconductors and 13% off for the holes of nine, which were mostly too light."}, "notes": ["A carrier's mass is the harmonic mean over directions.", "The distance to the next band is the least at one k-point, among the states within 0.1 eV of the edge.", "Spin–orbit coupling on its heavy atoms can change the masses markedly.", "Coordinates of k are in the reciprocal axes of the conventional cell.", "The remaining notes are on the crystal's structure and ground state.", "The gap of a halide in r²SCAN+rVV10 is typically 25 to 35% too narrow, by our tests."], "structure": {"cell": {"a": 10.171, "c": 5.045}, "sites": [["Li", "2a", 0, 0, 0], ["In", "8h", 0.2019, 0.4382, 0], ["Cl", "2b", 0, 0, 0.5], ["Cl", "8h", 0.1586, 0.8147, 0]], "relaxed_in": "r²SCAN+rVV10", "starting_structure": "a calculated one from the Alexandria database"}, "values": {"electron_mass_mₑ": 0.28, "electron_masses_by_direction_mₑ": {"in the ab plane": 0.25, "along c": 0.41}, "electron_density_of_states_mass_mₑ": 0.29, "effective_density_of_conduction_states_at_300_K_per_cm3": 3.8e+18, "conduction_bottom_at": "Γ", "distance_to_the_next_conduction_band_eV": 0.78, "hole_mass_mₑ": 1.7, "hole_masses_by_direction_mₑ": {"in the ab plane": 1.6, "along c": 2.1}, "hole_density_of_states_mass_mₑ": 4.2, "effective_density_of_valence_states_at_300_K_per_cm3": 2.1e+20, "valence_top_at": "near k = (0.34, 0.09, 0)", "distance_to_the_next_valence_band_eV": 0.0}, "ground_state": {"method": "r²SCAN+rVV10", "program": "dft", "energy_above_hull_meV_per_atom": 31, "magnetic_order": "none"}, "notes_on_the_results": {"notes": ["The remaining notes are on the crystal's structure and ground state.", "The crystal's relaxation began in space group I4 with 10 atoms in the primitive cell, and ended within 0.03 Å of the higher symmetry of space group I4/m."]}, "run_times": {"this_property": ["r²SCAN+rVV10 single point with band energies, 2 runs (10 atoms, 45 k-points): 10 s (bands at 1 k-point) and 18 s (bands at 34 k-points) on 4 vCPUs (Intel Xeon).", "r²SCAN+rVV10 single point with band energies, 5 runs (10 atoms, 45 k-points): from 7 s (bands at 259 k-points) to 9 s (bands at 320 k-points) on 16 vCPUs, summing to 41 s.", "BoltzTraP2, band interpolation and Boltzmann transport (10 atoms, 3 bands, 570 irreducible k-points): 12 s on 4 vCPUs (AMD EPYC).", "Together these used 14 vCPU-minutes."]}}